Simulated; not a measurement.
{"formula": "C12H14N2O3", "space_group": "P-1", "property": "band gap under pressure", "method": {"name": "r²SCAN+rVV10, from cells of slightly less and more volume with the shape and atoms relaxed, at 0 K", "program": "dft", "known_error": "In our tests of r²SCAN on nine mostly stiff crystals without moments, the gap's dE/d ln V was on average 1.0 eV from the measured one and its dE/dP 7 meV per GPa, though a soft crystal's error per GPa can be many times that."}, "notes": ["Its molecules, chains or layers are only weakly bound to one another, so the modulus, and any slope per GPa, is rough.", "The remaining notes are on the crystal's structure and ground state.", "In a crystal of molecules, the gap in r²SCAN+rVV10 was typically 35 to 45% narrower than by G₀W₀ in our tests."], "caution": "Some of these results are doubtful; see the notes after them.", "values": {"gap_slope_with_pressure_meV_per_GPa": -67.7, "gap_slope_with_log_volume_eV": 0.88, "least_direct_gap_slope_with_log_volume_eV": 0.92, "hydrostatic_bulk_modulus_GPa": 12.9}, "structure": {"cell": {"a": 5.312, "b": 10.093, "c": 10.085, "alpha": 81.42, "beta": 78.33, "gamma": 84.87}, "sites": [["C", "2i", 0.0228, 0.4035, 0.2657], ["C", "2i", 0.0406, 0.6476, 0.2324], ["C", "2i", 0.1301, 0.3462, 0.8601], ["C", "2i", 0.1201, 0.5173, 0.2937], ["C", "2i", 0.0982, 0.8885, 0.1706], ["C", "2i", 0.125, 0.7817, 0.4021], ["C", "2i", 0.153, 0.5852, 0.82], ["C", "2i", 0.2288, 0.4596, 0.884], ["C", "2i", 0.3081, 0.0038, 0.3216], ["C", "2i", 0.3064, 0.981, 0.1761], ["C", "2i", 0.337, 0.8694, 0.4103], ["C", "2i", 0.33, 0.4943, 0.3716], ["H", "2i", 0.0635, 0.1692, 0.5588], ["H", "2i", 0.0927, 0.0615, 0.7983], ["H", "2i", 0.0937, 0.3059, 0.3084], ["H", "2i", 0.137, 0.685, 0.465], ["H", "2i", 0.1174, 0.8665, 0.0662], ["H", "2i", 0.1254, 0.0563, 0.3623], ["H", "2i", 0.1953, 0.2501, 0.9088], ["H", "2i", 0.2748, 0.0763, 0.1128], ["H", "2i", 0.3253, 0.8816, 0.5174], ["H", "2i", 0.3655, 0.4514, 0.9514], ["H", "2i", 0.4505, 0.579, 0.366], ["H", "2i", 0.4623, 0.0683, 0.322], ["H", "2i", 0.5245, 0.8181, 0.3765], ["H", "2i", 0.4941, 0.9365, 0.1309], ["O", "2i", 0.1681, 0.8141, 0.7973], ["O", "2i", 0.3796, 0.386, 0.4359], ["O", "2i", 0.4226, 0.6916, 0.9159], ["N", "2i", 0.1258, 0.7618, 0.2604], ["N", "2i", 0.2542, 0.7037, 0.8456]], "relaxed_in": "r²SCAN+rVV10", "starting_structure": "a measured one from the Crystallography Open Database"}, "ground_state": {"method": "r²SCAN+rVV10", "program": "dft", "energy_above_hull_meV_per_atom": 289, "band_gap_eV": 2.0, "magnetic_order": "none"}, "notes_on_the_results": {"notes": ["With 2% less and more volume (steps of 0.02 in ln V), and the shape and atoms relaxed, the pressure changes by +0.28 and −0.24 GPa, which is a bulk modulus of 12.9 GPa. Each 1% of volume changes a by 0.47%, b by 0.22% and c by 0.21%, and the angles too.", "The r²SCAN+rVV10 gap changes by −20 meV when squeezed and by +15 meV when stretched, so dE/d ln V is 0.88 eV and dE/dP is −67.7 meV per GPa.", "The least direct gap changes by −19 meV when squeezed and by +18 meV when stretched, so its dE/d ln V is 0.92 eV and its dE/dP is −71.4 meV per GPa.", "A slope of under 1 eV in the volume is within the method's error, so even its sign is unsure.", "The remaining notes are on the crystal's structure and ground state.", "Its volume ends 9% smaller and its cell's a ends 7% shorter than in the measured structure from which it began. The calculation leaves out thermal and zero-point expansion."]}, "run_times": {"this_property": ["r²SCAN+rVV10 relaxation in a fixed cell, 9 runs (62 atoms, 84 k-points): from 32 s (1 step) to 2.9 min (10 steps) on 16 vCPUs (Intel Xeon), summing to 18 min.", "r²SCAN+rVV10 single point with band energies, 3 runs (62 atoms, 20 k-points): from 9 s (bands at 44 k-points) to 23 s (bands at 43 k-points) on 16 vCPUs, summing to 50 s.", "Together these used 4.9 vCPU-hours."]}}